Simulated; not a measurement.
{"formula": "Bi2O3", "space_group": "P-3m1", "property": "band gap", "method": {"name": "HSE06, without phonons or spin–orbit coupling, but for the values that name the coupling", "program": "dft", "known_error": "In our tests on 56 compounds of Tl, Pb or Bi, HSE06 without spin–orbit coupling missed the measured gap by 0.5 eV on average, and was usually too wide."}, "notes": ["The change that spin–orbit coupling makes to the gap is from HSE06 made self-consistent with it.", "In our tests on 16 gaps under 4 eV, HSE06 with the coupling was 0.2 eV narrower than measured on average, and it can be 1 eV narrower in an ionic crystal."], "values": {"band_gap_eV": 1.98, "gap_type": "indirect", "valence_top_at": "M", "conduction_bottom_at": "L", "least_direct_gap_eV": 2.43, "least_direct_gap_at": "L", "band_gap_with_spin_orbit_eV": 1.64, "least_direct_gap_with_spin_orbit_eV": 2.11}, "measured": ["Measured on Bi2O3 (phase not stated): band gap 2.8 eV (n-type).", "Measured on Bi2O3 (β, tetragonal, P-421c): band gap 2.58 eV.", "Measured on Bi2O3 (phase not stated): band gap 2.8 eV (n-type electrode).", "Measured on Bi2O3 (P21/c): band gap 2.9 eV."], "structure": {"cell": {"a": 3.861, "c": 5.933}, "sites": [["Bi", "2d", "1/3", "2/3", 0.2443], ["O", "1a", 0, 0, 0], ["O", "2d", "1/3", "2/3", 0.6311]], "relaxed_in": "r²SCAN", "starting_structure": "a calculated one from the Alexandria database"}, "ground_state": {"method": "r²SCAN", "program": "dft", "energy_above_hull_meV_per_atom": 104, "band_gap_eV": 1.48, "band_gap_with_spin_orbit_eV": 1.14, "magnetic_order": "none"}, "notes_on_the_results": {"notes": ["The remaining notes are on the crystal's structure and ground state.", "The crystal lies 104 meV per atom above another structure of this formula, a measured one (COD 1526458) in space group P2_1/c."]}, "run_times": {"this_property": ["HSE06 single point with band energies, 2 runs (5 atoms): 7 s (75 k-points, bands at 3 k-points) and 12 s (240 k-points, bands at 2 k-points) on 16 vCPUs (Intel Xeon).", "HSE06+SOC single point with band energies (5 atoms, 75 k-points, bands at 3 k-points): 21 s on 16 vCPUs (AMD EPYC).", "Together these used 11 vCPU-minutes."]}}